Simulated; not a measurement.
{"formula": "NbPd2Ge3", "space_group": "Pmc2_1", "property": "relaxed structure and formation energy", "method": {"name": "r²SCAN", "program": "dft", "known_error": "On alloys and other crystals with few anions or none in our tests, it missed measured formation enthalpies by 0.05 eV per atom and volumes by 1.5% on average. Its competing phases and elements may have used any of our builds. Put on one zero, their energies agreed within 0.13 meV per atom in nine of ten, but about one magnetic run in fifty ended in another state."}, "notes": ["A learned potential took the relaxation's first steps, and DFT finished it. No distortion of lower symmetry was looked for, except any that an order of spins or orbitals brings, so the crystal may be unstable against one.", "The hull is built from a list of measured and predicted phases of these elements, in the same method. Most of those were relaxed by a learned potential and then loosely by DFT, which in a few left the potential's cell as it was.", "In our tests the cohesive energies of 22 transition metals missed by 0.4 eV per atom on average, and a compound carries its elements' errors in proportion.", "The states at the Fermi level are averaged over about 0.1 eV.", "A label such as Pd1 counts that element's sites, in the structure's order.", "The formation energy is relative to bcc Nb, fcc Pd (ferromagnetic in r²SCAN, unlike the real metal; the moments lower that metal by about 10 meV per Pd atom) and diamond Ge.", "Our list of phases has no other structure of this formula, so none was compared."], "structure": {"cell": {"a": 3.64, "b": 9.511, "c": 5.687}, "sites": [["Nb", "2a", 0, 0.1059, 0], ["Pd", "2a", 0, 0.2145, 0.4967], ["Pd", "2b", 0.5, 0.4619, 0.5154], ["Ge", "2a", 0, 0.3828, 0.8346], ["Ge", "2b", 0.5, 0.062, 0.677], ["Ge", "2b", 0.5, 0.2815, 0.1945]], "relaxed_in": "r²SCAN", "before_relaxation": {"source": "a calculated one from the Alexandria database", "space_group": "Pmc2_1", "cell": {"a": 3.664, "b": 9.571, "c": 5.739}, "sites": [["Nb", "2a", 0, 0.1061, 0], ["Pd", "2a", 0, 0.2134, 0.4956], ["Pd", "2b", 0.5, 0.4606, 0.516], ["Ge", "2a", 0, 0.3832, 0.8334], ["Ge", "2b", 0.5, 0.0611, 0.6777], ["Ge", "2b", 0.5, 0.281, 0.1934]]}}, "values": {"formation_energy_eV_per_atom": -0.406, "energy_above_hull_meV_per_atom": 26, "cohesive_energy_eV_per_atom": 4.78, "band_gap_eV": 0.0, "states_at_fermi_level_per_eV_per_atom": 0.36, "unenhanced_sommerfeld_coefficient_mJ_per_K2_per_mol_of_atoms": 0.85, "density_g_per_cm3": 8.83, "volume_Å3_per_atom": 16.41, "magnetic_order": "none", "dimensions_of_bonding": 3, "is_polar": true, "nearest_neighbours_Å": {"Pd–Ge": 2.5, "Nb–Ge": 2.62}, "neighbours": {"Nb": "7 Ge (4 at 2.62, 2 at 2.71 and 1 at 2.80 Å), 3 Pd (1 at 3.01, 1 at 3.04 and 1 at 3.05 Å) and 2 Nb at 3.49 Å", "Pd1": "5 Ge (1 at 2.50, 2 at 2.54 and 2 at 2.58 Å), 2 Pd at 2.98 Å and 3 Nb (1 at 3.01, 1 at 3.04 and 1 at 3.05 Å)", "Pd2": "6 Ge at 2.51 to 2.68 Å and 4 Pd (2 at 2.93 and 2 at 2.98 Å)", "Ge1": "5 Pd (1 at 2.50, 2 at 2.56 and 2 at 2.68 Å), 1 Nb at 2.80 Å and 2 Ge at 2.90 Å", "Ge2": "2 Pd at 2.54 Å and 4 Nb at 2.62 Å", "Ge3": "4 Pd (1 at 2.51, 2 at 2.58 and 1 at 2.64 Å), 2 Nb at 2.71 Å and 2 Ge at 2.90 Å"}, "lowest_mixture_of_other_formulas": [{"formula": "PdGe", "space_group": "Pnma", "share_of_atoms": 0.667, "formation_energy_eV_per_atom": -0.418, "structure_is_from": "the Materials Project"}, {"formula": "Nb5Ge3", "space_group": "I4/mcm", "share_of_atoms": 0.191, "formation_energy_eV_per_atom": -0.555, "structure_is_from": "Alexandria"}, {"formula": "NbGe2", "space_group": "P6_222", "share_of_atoms": 0.143, "formation_energy_eV_per_atom": -0.329, "structure_is_from": "the Materials Project"}], "energy_above_that_mixture_meV_per_atom": 26}, "notes_on_the_results": {"notes": ["No lower state came from starting with parallel or opposed spins."]}, "run_times": {"relaxation_and_ground_state": ["The learned potential PET-MAD, first guess at the structure, which DFT may not use (12 atoms): 9 s on 4 vCPUs (AMD EPYC).", "r²SCAN single point, 7 runs (12 atoms): from 12 s (192 k-points, light settings) to 69 s (168 k-points, spin-polarised, light settings) on 4 vCPUs, summing to 4.2 min.", "r²SCAN single point, 6 runs: from 15 s (24 atoms, 80 k-points, spin-polarised, light settings) to 78 s (24 atoms, 96 k-points, spin-polarised, light settings) on 16 vCPUs, summing to 4.3 min.", "r²SCAN relaxation (12 atoms, 192 k-points, 6 steps): 9 s on 16 vCPUs (AMD EPYC).", "r²SCAN single point with band energies (12 atoms, 210 k-points, bands at 219 k-points): 31 s on 16 vCPUs (Intel Xeon).", "Together these used 98 vCPU-minutes."]}}